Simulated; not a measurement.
{"formula": "ScN", "space_group": "Fm-3m", "property": "point defect", "of": {"defect": "Fe on Sc's site"}, "method": {"name": "HSE06 supercell at one k-point, with the atoms relaxed from where r²SCAN left them after a search in PBEsol, and corrected for its size, with r²SCAN's changes of energy in a larger supercell of 128 atoms", "program": "VASP 6.6.1, with our DFT code for the band gap and the permittivities, and pydefect 0.10.1 for the correction", "known_error": "Twelve levels of V to Ni in five semiconductors, none an oxide or halide, lay 0.2 eV too near the valence band on average and up to 0.75; those tests had no larger supercell and no relaxation in the hybrid."}, "notes": ["Where Fe has a partly filled d or f shell, its levels are less sure, since its starting structures and spins are r²SCAN's, and a hybrid too can misplace such a shell.", "Only the nearest neighbours are listed, so longer bonds may be left out."], "caution": "The crystal's structure or ground state is in some doubt; see the notes after the results.", "values": {"host_band_gap_eV": 0.92, "stable_charges": [0], "transition_levels": []}, "structure": {"cell": {"a": 4.498}, "sites": [["Sc", "4a", 0, 0, 0], ["N", "4b", 0.5, 0.5, 0.5]], "relaxed_in": "r²SCAN", "starting_structure": "a measured one from the Crystallography Open Database"}, "ground_state": {"method": "r²SCAN", "program": "our DFT code", "energy_above_hull_meV_per_atom": 0, "magnetic_order": "none"}, "notes_on_the_results": {"notes": ["Charges from +3 to −3 were calculated, in a supercell of 54 atoms whose images lie 9.5 Å apart. There, at one mean-value k-point, away from Γ, VASP relaxed 32 defect structures with PBEsol, and then, with r²SCAN, the best at each charge that the defect held. A relaxation stops, often at its first step in the second functional, once it is predicted to gain under 4 meV more in the first or 8 meV in the second, and that gain is counted. One that runs out of steps may have up to 50 meV left. The size correction (after Kumagai and Oba) uses a static permittivity of 50.", "VASP then relaxed the perfect cell and six of the defect's structures in HSE06, on the same lattice. The perfect cell's atoms hardly moved. The valence-band top is the perfect cell's highest level, moved by r²SCAN's step from its k-point to the true top, and the gap of 0.9 eV is HSE06's by our DFT code.", "With r²SCAN, VASP also relaxed the states that are stable or nearly so in a larger supercell, of 128 atoms whose images lie 12.7 Å apart, and corrected them likewise. That changed their energies by −0.12 eV at +2, +0.03 eV at +1, −0.02 eV at 0 and −0.12 eV at −1. HSE06 wasn't run in that cell, and its energies at those charges are given the same changes.", "The defect is neutral at every Fermi level, with no level found in the gap. No positive state was found to be stable in the gap (though the crossing (+1/0) lies only 0.24 eV inside the valence band). No negative state was found to be stable in the gap (though the crossing (0/−1) lies only 0.11 eV inside the conduction band).", "Counting from the valence-band top, the study from r²SCAN's energies, in the same gap, has (+2/+1) at 0.05 eV; (+1/0) at 0.12 eV.", "At a charge of 0, with five unpaired electrons and 83% of the atoms' spin on one Fe, it has 6 N at 2.23 Å, where Sc had 6 N at 2.25 Å.", "In HSE06 some of the charge is in a band at a charge of +3 and −2, so those are left out.", "The defect's own relaxation in HSE06 gained 0.02 eV at +2, 0.02 eV at +1, 0.01 eV at 0 and 0.03 eV at −1.", "The remaining notes are on the crystal's structure and ground state.", "In r²SCAN, a gap as narrow as this crystal's is often half the real one, or less."]}, "run_times": {"this_property": ["Our DFT code, r²SCAN single point (2 atoms, 7×7×7 k-mesh): 4 s on 4 vCPUs (AMD EPYC).", "Our DFT code, HSE06 single point with band energies (2 atoms, 9×9×9 k-mesh, bands at 1 k-point): 7 s on 16 vCPUs (AMD EPYC).", "Our DFT code, r²SCAN single point with band energies (2 atoms, 9×9×9 k-mesh, bands at 4 k-points): 3 s on 4 vCPUs (AMD EPYC).", "Our DFT code, r²SCAN DFPT Γ-point phonons, permittivity and Born charges with their ground state (2 atoms, 10×10×10 k-mesh, 14×14×14 k-mesh for the density and further k-points of its own for the field's response): 13 s on 4 vCPUs (AMD EPYC).", "pydefect, finite-size charge corrections, 45 runs: 2 to 4 s each on 4 vCPUs, summing to 1.7 min.", "Its runs, timed or not, include those on the perfect crystal, and the semilocal search for the defect's structures."]}}